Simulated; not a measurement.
{"formula": "Zn3Sb4O6F6", "space_group": "I-43m", "property": "point defect", "of": {"defect": "O vacancy"}, "method": {"name": "r²SCAN supercell at one k-point, searched from several starting structures in PBEsol, corrected for its size, and set against HSE06's band edges", "program": "VASP 6.6.1, with our DFT code for the band edges and the permittivity, and pydefect 0.10.1 for the correction", "known_error": "Seven anion vacancies' levels were 0.6 eV from measured ones on average; formation energies were 0.5 eV off for Schottky and Frenkel pairs, nearly all in halides, and a like calculation of neutral oxygen vacancies was 0.8 eV off."}, "notes": ["Charges from +2 to 0 were calculated, in a supercell of 76 atoms whose images lie 11.5 Å apart. There, at one mean-value k-point, away from Γ, VASP relaxed four defect structures with PBEsol, and then, with r²SCAN, the best at each charge that the defect held. A relaxation stops, often at its first step in the second functional, once it is predicted to gain under 4 meV more in the first or 8 meV in the second, and that gain is counted. One that runs out of steps may have up to 50 meV left. The size correction (after Kumagai and Oba) uses a static permittivity of 14.9.", "The band edges are HSE06's, by our DFT code, 4.6 eV apart. Aligned by the mean electrostatic potential, HSE06's valence-band top lies 0.77 eV below r²SCAN's, and its conduction-band bottom 0.31 eV above r²SCAN's, whose gap is 3.49 eV with the supercell's settings. These values leave out spin–orbit coupling, which narrows the ground state's gap by 0.03 eV. Unless it is said below, a deep level stays put while those edges move, so its depth changes by that edge's shift.", "The remaining notes are on the crystal's structure and ground state.", "The gap in r²SCAN is typically 20 to 30% too narrow, by our tests."], "caution": "Some of these results are doubtful; see the notes after them.", "values": {"stable_charges": null, "transition_levels": null, "formation_energy_with_fermi_level_at_valence_band_top_eV": null, "formation_energy_with_fermi_level_in_mid_gap_eV": null}, "structure": {"cell": {"a": 8.167}, "sites": [["Zn", "6b", 0, 0.5, 0.5], ["Sb", "8c", 0.1608, 0.1608, 0.1608], ["O", "12e", 0.2498, 0, 0], ["F", "12d", 0.25, 0.5, 0]], "relaxed_in": "r²SCAN", "starting_structure": "a measured one from the Crystallography Open Database"}, "ground_state": {"method": "r²SCAN", "program": "our DFT code", "energy_above_hull_meV_per_atom": 0, "magnetic_order": "none"}, "notes_on_the_results": {"notes": ["The defect's levels aren't settled, since at a charge of +2 and 0 the whole cell rearranged. Started from the same rearrangement, the perfect supercell falls by 0.81 eV in PBEsol, so at the search's rough settings the crystal itself isn't stable.", "These further numbers aren't settled. States at a charge of +2 and 0 aren't counted, since the whole cell rearranged. If they are counted, then by r²SCAN's own states, at +2 and 0, (+2/0) lies 1.69 eV below the conduction-band bottom. A rearranged cell's energy may include the 0.81 eV that the perfect supercell gains too. The formation energy in mid-gap is then −0.03 eV, under the conditions of growth that favour the defect most."]}, "run_times": {"this_property": ["Our DFT code, r²SCAN single point (19 atoms, 32 k-points): 9 s on 4 vCPUs (AMD EPYC).", "Our DFT code, HSE06 single point with band energies (19 atoms, 3×3×3 k-mesh, bands at 1 k-point): 34 s on 16 vCPUs (AMD EPYC).", "Our DFT code, r²SCAN single point with band energies (19 atoms, 4×4×4 k-mesh, bands at 4 k-points): 11 s on 4 vCPUs (AMD EPYC).", "Our DFT code, r²SCAN DFPT Γ-point phonons, permittivity and Born charges with their ground state (19 atoms, 32 k-points, further k-points of its own for the field's response): 40 s on 16 vCPUs (AMD EPYC).", "pydefect, finite-size charge corrections, 3 runs: 2 to 3 s each on 4 vCPUs (AMD EPYC), summing to 7 s.", "Its runs, timed or not, include those on the perfect crystal, and any on an element, but not those behind its hull of competing phases."]}}